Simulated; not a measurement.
{"formula": "BaNiRhSn2", "space_group": "I-4m2", "property": "Bader charges", "method": {"name": "r²SCAN, with Bader's analysis of the density", "program": "our DFT code", "known_error": "In our tests on over 100 crystals, our DFT code's and VASP's mean charges of an element differed by 0.01 e in the median, and by about 0.3 e at most, in perchlorates, where our DFT code's match a calculation with all the electrons."}, "notes": ["A Bader charge is not an oxidation state: in a salt it's usually smaller, and in an alloy it also counts how the atoms share the space.", "Our own script averages the atoms' charges, and gives any maximum of the density on a bond between two like atoms of a non-metal or metalloid to those atoms.", "Electrons between the atoms, as in an electride, count as an atom's unless the density has a maximum there.", "The values leave out spin–orbit coupling."], "values": {"mean_charges_e": {"Ba": 1.3, "Ni": -0.36, "Rh": -0.84, "Sn": -0.05}, "mean_basin_volumes_Å3": {"Ba": 27.0, "Ni": 17.7, "Rh": 23.1, "Sn": 26.2}}, "structure": {"cell": {"a": 4.594, "c": 11.403}, "sites": [["Ba", "2a", 0, 0, 0], ["Ni", "2c", 0, 0.5, 0.25], ["Rh", "2d", 0, 0.5, 0.75], ["Sn", "4e", 0, 0, 0.3527]], "relaxed_in": "r²SCAN", "starting_structure": "a calculated one from the Alexandria database"}, "ground_state": {"method": "r²SCAN", "program": "our DFT code", "energy_above_hull_meV_per_atom": 75, "magnetic_order": "none"}, "run_times": {"this_property": ["Our DFT code, r²SCAN single point with Bader charges (5 atoms, 864 k-points): 31 s on 4 vCPUs (AMD EPYC)."]}}